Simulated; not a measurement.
{"formula": "C4H4BrN2NaO3", "space_group": "C2/c", "property": "spin–orbit splittings at the band edges", "method": {"name": "r²SCAN with spin–orbit coupling", "program": "dft", "known_error": "In our tests on 11 semiconductors with no atom heavier than tellurium, r²SCAN's split-off energies were typically 5% under the measured ones (in Carrier and Wei, arXiv:cond-mat/0403409), while its gaps are usually too narrow, and its spin splittings have had only one test against measurement (Sakano et al., arXiv:1205.3005)."}, "notes": ["The bands, and so the gap, were made self-consistent with spin–orbit coupling, with no atom moved.", "The crystal has an inversion, which with time reversal keeps every level twofold, so no band's spins are split.", "Coordinates of k are in the reciprocal axes of the conventional cell.", "The remaining notes are on the crystal's structure and ground state.", "The gap in r²SCAN+rVV10 is typically 20 to 30% too narrow, by our tests."], "caution": "The crystal's structure or ground state is in some doubt; see the notes after the results.", "values": {"r²SCAN_gap_without_the_coupling_eV": 3.56, "r²SCAN_gap_with_the_coupling_eV": 3.51, "valence_top_at": "Γ", "conduction_bottom_at": "near k = (0.17, 0, −0.33)", "valence_spin_splitting_meV": 0, "valence_spin_splitting_coefficient_α_eV_Å": 0, "conduction_spin_splitting_meV": 0, "conduction_spin_splitting_coefficient_α_eV_Å": 0}, "structure": {"cell": {"a": 14.031, "b": 7.128, "c": 13.854, "beta": 103.03}, "sites": [["Na", "4e", 0, 0.1212, 0.25], ["Na", "4e", 0, 0.6339, 0.25], ["C", "8f", 0.1132, 0.1022, 0.6157], ["C", "8f", 0.1657, 0.083, 0.4599], ["C", "8f", 0.2135, 0.0473, 0.6699], ["C", "8f", 0.2246, 0.4556, 0.8915], ["O", "8f", 0.0454, 0.1258, 0.6565], ["O", "8f", 0.1535, 0.3596, 0.8571], ["O", "8f", 0.1489, 0.1151, 0.3709], ["N", "8f", 0.101, 0.1347, 0.5164], ["N", "8f", 0.2505, 0.493, 0.9917], ["H", "8f", 0.0377, 0.2005, 0.4791], ["H", "8f", 0.2044, 0.4464, 0.0349], ["H", "8f", 0.2107, 0.0359, 0.2349], ["H", "8f", 0.2483, 0.3221, 0.3021], ["Br", "8f", 0.0847, 0.3701, 0.125]], "relaxed_in": "r²SCAN+rVV10", "starting_structure": "a measured one from the Crystallography Open Database"}, "ground_state": {"method": "r²SCAN+rVV10", "program": "dft", "energy_above_hull_meV_per_atom": 88, "magnetic_order": "none"}, "notes_on_the_results": {"notes": ["Without the coupling, neither edge is a threefold level that lies clear of the other bands, so no split-off energy is given.", "The remaining notes are on the crystal's structure and ground state.", "Its volume ends 5% smaller than in the measured structure from which it began."]}, "run_times": {"this_property": ["r²SCAN single point, 2 runs (60 atoms): 8 s (16 k-points) and 14 s (72 k-points) on 16 vCPUs (AMD EPYC).", "r²SCAN single point with band energies, 2 runs (60 atoms, 16 k-points): 11 s (bands at 6 k-points) and 25 s (bands at 50 k-points) on 16 vCPUs (AMD EPYC).", "r²SCAN+SOC single point with band energies (60 atoms, 16 k-points, with a search for the band edges over many further k-points): 26 s on 16 vCPUs (AMD EPYC).", "Together these used 22 vCPU-minutes."]}}